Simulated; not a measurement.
{"formula": "YCuPb", "space_group": "P6_3mc", "property": "Seebeck coefficient against doping and temperature", "of": {"carriers": "electrons"}, "method": {"name": "Boltzmann equation at a constant relaxation time, on r²SCAN's bands with spin–orbit coupling", "program": "The DFT code and BoltzTraP2 26.3.1", "known_error": "In our tests on six undoped semimetals at 300 K, it had the wrong sign in four, and missed the measured coefficients by 9 to 177 μV/K. In later tests with the DFT code on ScAs and WSi₂, whose bands overlap by over 1 eV, it had the right signs, and missed their small coefficients by up to 7 μV/K. Our only test on a doped crystal whose bands overlap by over 0.1 eV in r²SCAN was Cu₃SbSe₄, which is really a semiconductor, and there it missed measured coefficients by up to 340 μV/K."}, "notes": ["Each mass is that of one parabolic band with as many electrons and the same conductivity or Seebeck coefficient. Those are of the electrons alone, and count the undoped crystal's own among them.", "The values without an axis are for grains of all orientations side by side.", "While one sign of carrier conducts, the coefficient depends on how the relaxation time changes with energy, and not on its length. The second set of values has scattering in proportion to the density of states, which in doped crystals missed measurements by more, nearly always falling short, and sometimes had the wrong sign. Among undoped semimetals it had the measured sign in CoSi, NbP, NbAs, TaAs and ScAs, but on r²SCAN's bands not in Fe₂VAl.", "Doping only moves the Fermi level in the static crystal's bands, which is crude at 10²¹ per cm³. Phonon drag and polarons are left out, and whether the crystal can be so doped or so heated isn't calculated.", "The remaining notes are on the crystal's structure and ground state.", "A real form can lie above another if it is made at high pressure or temperature. DFT can also misrank two forms, as r²SCAN puts rutile above anatase, and hcp Co above bcc."], "caution": "Some of these results are doubtful; see the notes after them.", "values": {"net_doping_per_cm3": [1e+18, 1e+19, 1e+20, 1e+21], "seebeck_coefficient_microvolt_per_K": {"300 K": [-17, -17, -17, -16], "600 K": [-29, -29, -30, -32], "900 K": [-35, -35, -37, -44]}, "seebeck_coefficient_with_scattering_by_density_of_states_microvolt_per_K": {"300 K": [7, 7, 8, 12], "600 K": [21, 21, 21, 20], "900 K": [25, 25, 25, 26]}, "seebeck_coefficient_by_axis_microvolt_per_K": {"a": {"300 K": [-16, -16, -16, -13], "600 K": [-28, -28, -28, -27], "900 K": [-34, -34, -35, -37]}, "c": {"300 K": [-22, -22, -23, -29], "600 K": [-37, -38, -42, -57], "900 K": [-42, -42, -48, -75]}}, "conductivity_over_relaxation_time_1e18_per_ohm_m_s": {"300 K": [65, 65, 67, 89], "600 K": [65, 65, 67, 88], "900 K": [66, 66, 68, 87]}, "conductivity_over_relaxation_time_by_axis_1e18_per_ohm_m_s": {"a": {"300 K": [83, 83, 86, 110], "600 K": [82, 82, 85, 110], "900 K": [82, 82, 85, 110]}, "c": {"300 K": [29, 29, 30, 48], "600 K": [30, 30, 32, 49], "900 K": [33, 33, 34, 50]}}, "undoped_seebeck_coefficient_microvolt_per_K": {"300 K": -17, "600 K": -29, "900 K": -35}, "undoped_seebeck_coefficient_with_scattering_by_density_of_states_microvolt_per_K": {"300 K": 7, "600 K": 21, "900 K": 25}, "undoped_seebeck_coefficient_by_axis_microvolt_per_K": {"a": {"300 K": -16, "600 K": -28, "900 K": -34}, "c": {"300 K": -22, "600 K": -37, "900 K": -41}}, "undoped_conductivity_over_relaxation_time_1e18_per_ohm_m_s": {"300 K": 65, "600 K": 65, "900 K": 66}, "undoped_conductivity_over_relaxation_time_by_axis_1e18_per_ohm_m_s": {"a": {"300 K": 82, "600 K": 82, "900 K": 82}, "c": {"300 K": 29, "600 K": 30, "900 K": 33}}, "undoped_carriers_of_each_sign_per_cm3": {"300 K": 3.8e+20, "600 K": 4.1e+20, "900 K": 4.7e+20}, "fermi_level_above_the_conduction_band_bottom_eV": {"300 K": [0.14, 0.15, 0.16, 0.29], "600 K": [0.13, 0.13, 0.15, 0.28], "900 K": [0.12, 0.12, 0.13, 0.26]}, "conductivity_mass_in_electron_masses": {"300 K": [0.41, 0.41, 0.43, 0.56], "600 K": [0.46, 0.46, 0.47, 0.59], "900 K": [0.52, 0.52, 0.53, 0.64]}, "seebeck_mass_in_electron_masses": {"300 K": [1.1, 1.1, 1.1, 1.2], "600 K": [1.2, 1.2, 1.2, 1.3], "900 K": [1.2, 1.2, 1.2, 1.3]}, "highest_power_factor_over_relaxation_time_1e10_W_per_m_K2_s": {"300 K": 2.3, "600 K": 9.1, "900 K": 17}, "doping_at_that_power_factor_per_cm3": {"300 K": 1e+21, "600 K": 1e+21, "900 K": 1e+21}, "seebeck_coefficient_at_that_power_factor_microvolt_per_K": {"300 K": -16, "600 K": -32, "900 K": -44}, "overlap_of_these_bands_eV": 0.91}, "structure": {"cell": {"a": 4.579, "c": 7.4}, "sites": [["Y", "2a", 0, 0, 0], ["Cu", "2b", "1/3", "2/3", 0.1717], ["Pb", "2b", "1/3", "2/3", 0.7702]], "relaxed_in": "r²SCAN", "starting_structure": "a calculated one from the Materials Project"}, "ground_state": {"method": "r²SCAN", "program": "dft", "energy_above_hull_meV_per_atom": 21, "magnetic_order": "none"}, "notes_on_the_results": {"notes": ["The undoped crystal's own electrons and holes change the coefficient by 10 μV/K or more up to 10²¹ per cm³ at 300 K, up to 10²¹ at 600 K and up to 10²¹ at 900 K, and the second set's often at heavier doping and lower temperature too. Those values hang on the overlap, and on giving electrons and holes the same relaxation time. r²SCAN can close a real gap. HSE06 gives these bands no gap.", "The bands have an overlap of 0.91 eV, against an overlap of 0.87 eV without spin–orbit coupling. A narrow gap or an overlap can change much with the method, and these results with it.", "Within 0.3 eV of their bottom, the conduction bands have minima at M (3 valleys). Valleys with a barrier of under 15 meV between them count as one.", "BoltzTraP2 interpolated the bands from 668 k-points that symmetry leaves distinct, and misses further points in and around the overlap by about 3 meV.", "If the real crystal has a gap, even HSE06 may leave it too narrow or closed, since the structure was relaxed without one, which can move the bonds that set it.", "The undoped values hang on the overlap, and the coefficient above all on the assumption that electrons and holes have the same relaxation time. At 300, 600 and 900 K the two sets disagree even in its sign, so the bands alone don't settle it.", "The highest power factor is sought among the dopings of 10¹⁷ to 10²¹ per cm³ that give the coefficient the carriers' own sign, and leave the Fermi level within 0.5 eV of the overlap. At 300, 600 and 900 K it is still rising at one of those limits. At 300, 600 and 900 K its coefficient is under 100 μV/K in size, so the carriers' own conduction of heat would leave a poor thermoelectric.", "The remaining notes are on the crystal's structure and ground state.", "The crystal lies 21 meV per atom above another structure of this formula, one built by analogy with a form of YAuPb, in space group F-43m."]}, "run_times": {"this_property": ["r²SCAN+SOC single point with band energies, 4 runs (6 atoms, 486 k-points): from 14 s (bands at 30 k-points) to 51 s (bands at 178 k-points) on 16 vCPUs (Intel Xeon), summing to 2.7 min.", "BoltzTraP2, band interpolation and Boltzmann transport (6 atoms, 22 bands, 668 irreducible k-points): 40 s on 4 vCPUs (AMD EPYC).", "BoltzTraP2, band interpolation and search for valleys (6 atoms, 22 bands, 668 irreducible k-points): 23 s on 4 vCPUs (AMD EPYC).", "Together these used 47 vCPU-minutes."]}}